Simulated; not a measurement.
{"formula": "CsC6", "space_group": "P6_3/mmc", "property": "orbital make-up of the electronic states", "method": {"name": "r²SCAN, with Löwdin's projections of the states", "program": "our DFT code", "known_error": "In our tests on 61 crystals, our DFT code and VASP agreed within 0.05 eV on a centre and 1 point on a share nine times in ten, but another choice of orbitals often changes a share by 10 to 60% of itself, and typically moves a centre by 0.1 eV, or by 0.3 for an early metal's d and 0.7 for a metal's p."}, "notes": ["Our DFT code projects the states on free atoms' orbitals, made orthogonal by Löwdin's method, and our own script averages over energy, so counts and shares are approximate.", "A shell's centre is the mean energy of the middle 80% of its filled states, over all its element's atoms, and its marks are the means around their 10% and 90% points. Its count includes its share of the bonds, so a formally empty shell has one too.", "Energies are from the Fermi level, and states are counted down to −17 eV. A shell may have gaps between its marks, so its centre is a mean and needn't be a level. Weight in a distant band can pull a mark far out, and the centre too.", "Densities of states are of both spins, and are converged to about 5%, except beside narrow peaks and in dips. Those at the Fermi level are averaged over about 0.1 eV, so beside a steep edge they take in its tail.", "The empty d shell of Cs isn't projected on, though those of Ca, Sr and Ba are. So the other atoms' figures take in part of that weight, and can read up to about a fifth higher than they would beside one of those three.", "The rest of the states lies in shells that aren't named, such as most elements' outer s, or in no orbital, as between the atoms. Most metals' empty p shells aren't projected on, so their neighbours' counts and shares take in part of that weight.", "These states are calculated without spin–orbit coupling, which would split Cs 5p."], "values": {"filled_shells": {"Cs 5p": {"electrons_per_atom": 5.9, "centre_eV": -11.12, "lower_mark_eV": -11.6, "upper_mark_eV": -10.2}, "C 2p": {"electrons_per_atom": 2.9, "centre_eV": -7.84, "lower_mark_eV": -13.5, "upper_mark_eV": -3.4}}, "states_at_the_fermi_level_per_eV_per_atom": 0.22, "mean_states_per_eV_per_atom_in_ranges_from_the_fermi_level": {"−1.5 to 0 eV": 0.095, "−0.3 to 0 eV": 0.22, "0 to 0.3 eV": 0.24, "0 to 1.5 eV": 0.22}, "shares_at_the_fermi_level_percent": {"C 2p": 68, "the rest": 32}, "states_at_the_fermi_level_per_eV_per_atom_of_its_element": {"C 2p": 0.17}}, "structure": {"cell": {"a": 4.301, "c": 11.864}, "sites": [["Cs", "2c", "1/3", "2/3", 0.25], ["C", "12i", 0.3334, 0, 0]], "relaxed_in": "r²SCAN", "starting_structure": "a calculated one from the Open Quantum Materials Database"}, "ground_state": {"method": "r²SCAN", "program": "our DFT code", "energy_above_hull_meV_per_atom": 5, "magnetic_order": "none"}, "notes_on_the_results": {"notes": ["Within 1.5 eV of the Fermi level the density of states, per eV and atom and averaged over about 0.1 eV, is highest (0.27) at +1.20 eV. Unaveraged, it is under 0.002, as in a gap or a very light band, from about −1.69 to −1.44 eV."]}, "run_times": {"this_property": ["Our DFT code, r²SCAN single point with density of states (14 atoms, 300 k-points, 1,944-point k-mesh for the density of states): 11 s on 16 vCPUs (Intel Xeon)."]}}